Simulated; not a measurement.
{"formula": "BiNb3O9", "space_group": "P2_1/m", "property": "phonon spectrum", "method": {"name": "harmonic phonons by finite displacements in r²SCAN", "program": "Our DFT code for the forces and phonopy 4.13 for the interpolation, with our own scripts for the force constants and sums", "known_error": "In our tests of r²SCAN, 11 of 136 crystals with a measured structure had an imaginary mode, and in 7 crystals whose lowest mode was at 20i to 73i cm⁻¹, VASP's lay within 9 cm⁻¹ of it."}, "notes": ["The force constants are from frozen waves at 8 distinct wavevectors, on a superlattice that is at least 10 Å across.", "The LO–TO splitting is from Born charges and ε∞ found by perturbation theory in our DFT code with r²SCAN.", "The zone's boundary is listed only where a wave doubles the cell.", "The dispersion's lines are in the reciprocal axes of the conventional cell, and run from Γ up to the wave that doubles the primitive cell. A point with * is interpolated, which is least sure for the lowest branches, and can make a real mode imaginary. At ζ = 0 the longitudinal modes have their shift for that direction.", "A negative frequency is an imaginary one.", "Wavevectors q are in the reciprocal axes of the conventional cell.", "The vibrations are calculated without spin–orbit coupling, which can shift them with such heavy atoms."], "caution": "Some of these results are doubtful; see the notes after them.", "structure": {"cell": {"a": 5.379, "b": 7.533, "c": 8.259, "beta": 92.17}, "sites": [["Bi", "2e", 0.0384, 0.25, 0.4396], ["Nb", "2a", 0, 0, 0], ["Nb", "4f", 0.4756, 0.0073, 0.701], ["O", "2e", 0.0887, 0.25, 0.9833], ["O", "2e", 0.3471, 0.25, 0.6593], ["O", "2e", 0.4348, 0.25, 0.3108], ["O", "4f", 0.1556, 0.5569, 0.7885], ["O", "4f", 0.2651, 0.5386, 0.4662], ["O", "4f", 0.3201, 0.552, 0.1214]], "relaxed_in": "r²SCAN", "starting_structure": "a calculated one from the Alexandria database"}, "values": {"has_imaginary_modes": true, "most_imaginary_frequency_cm-1": -220, "most_imaginary_at": "Γ", "highest_frequency_cm-1": 936, "optical_frequencies_at_gamma_cm-1": [-220, -46, 25, 56, 66, 70, 72, 74, 82, 96, 105, 148, 154, 157, 171, 176, 177, 182, 182, 203, 209, 209, 218, 218, 220, 234, 259, 260, 260, 261, 271, 271, 295, 298, 312, 316, 318, 323, 326, 333, 340, 341, 352, 358, 364, 369, 379, 392, 393, 398, 400, 411, 422, 433, 437, 447, 449, 457, 468, 484, 522, 533, 537, 542, 548, 593, 595, 620, 633, 637, 784, 822, 836, 910, 925], "frequencies_at_zone_boundary_cm-1": {"q = (0, 0, 1/2)": [-216, -18, 28, 31, 53, 63, 65, 75, 75, 77, 80, 89, 110, 132, 142, 142, 142, 155, 167, 170, 177, 191, 201, 214, 218, 220, 226, 237, 247, 258, 260, 260, 279, 286, 296, 296, 305, 306, 314, 329, 330, 337, 346, 349, 351, 362, 364, 365, 370, 383, 389, 401, 410, 412, 417, 424, 432, 448, 452, 453, 469, 476, 507, 522, 530, 535, 549, 564, 597, 614, 634, 638, 660, 812, 851, 894, 909, 922], "q = (1/2, 0, 1/2)": [-210, -38, 17, 20, 52, 60, 66, 66, 83, 83, 109, 112, 114, 132, 137, 140, 154, 154, 172, 180, 187, 191, 198, 210, 213, 217, 228, 235, 248, 252, 254, 258, 260, 262, 284, 290, 292, 293, 316, 317, 327, 334, 335, 335, 338, 361, 361, 366, 366, 378, 394, 396, 399, 401, 422, 428, 434, 446, 450, 452, 474, 480, 487, 532, 534, 540, 553, 555, 592, 622, 629, 642, 758, 782, 834, 837, 913, 924], "q = (1/2, 0, 0)": [-210, 13, 20, 41, 47, 55, 63, 64, 70, 71, 77, 112, 123, 134, 141, 149, 167, 171, 177, 185, 190, 192, 201, 203, 213, 214, 222, 231, 239, 245, 245, 262, 269, 276, 279, 280, 287, 288, 310, 320, 340, 340, 347, 351, 357, 361, 363, 377, 384, 386, 388, 400, 401, 409, 409, 419, 432, 438, 444, 461, 464, 484, 496, 522, 535, 537, 540, 558, 589, 620, 625, 646, 750, 797, 827, 848, 919, 921], "q = (1/2, 1/2, 1/2)": [-19, -19, 46, 46, 56, 56, 84, 84, 126, 126, 137, 137, 156, 156, 157, 157, 173, 173, 186, 186, 201, 201, 212, 212, 216, 216, 238, 238, 247, 247, 265, 265, 280, 280, 290, 290, 306, 306, 315, 315, 329, 329, 338, 338, 346, 346, 356, 356, 375, 375, 385, 385, 390, 390, 413, 413, 438, 438, 448, 448, 506, 506, 523, 523, 536, 536, 562, 562, 588, 588, 639, 639, 805, 805, 814, 814, 920, 920], "q = (0, 1/2, 1/2)": [13, 13, 39, 39, 66, 66, 75, 75, 133, 133, 147, 147, 152, 152, 157, 157, 165, 165, 180, 180, 202, 202, 209, 209, 224, 224, 243, 243, 253, 253, 263, 263, 270, 270, 279, 279, 296, 296, 319, 319, 324, 324, 335, 335, 351, 351, 365, 365, 390, 390, 403, 403, 416, 416, 420, 420, 438, 438, 446, 446, 489, 489, 519, 519, 525, 525, 564, 564, 612, 612, 629, 629, 773, 773, 860, 860, 916, 916], "q = (1/2, 1/2, 0)": [21, 21, 34, 34, 56, 56, 72, 72, 123, 123, 142, 142, 150, 150, 159, 159, 180, 180, 190, 190, 203, 203, 210, 210, 214, 214, 237, 237, 240, 240, 276, 276, 282, 282, 285, 285, 300, 300, 321, 321, 337, 337, 342, 342, 349, 349, 371, 371, 380, 380, 382, 382, 396, 396, 410, 410, 434, 434, 445, 445, 506, 506, 523, 523, 533, 533, 560, 560, 579, 579, 641, 641, 795, 795, 831, 831, 920, 920], "q = (0, 1/2, 0)": [32, 32, 42, 42, 70, 70, 73, 73, 101, 101, 148, 148, 162, 162, 168, 168, 170, 170, 190, 190, 195, 195, 209, 209, 222, 222, 235, 235, 237, 237, 256, 256, 271, 271, 284, 284, 296, 296, 311, 311, 328, 328, 340, 340, 360, 360, 362, 362, 377, 377, 400, 400, 412, 412, 423, 423, 429, 429, 446, 446, 491, 491, 520, 520, 527, 527, 567, 567, 618, 618, 624, 624, 809, 809, 819, 819, 919, 919]}, "dispersion_cm-1": {"(ζ, 0, 0)": {"ζ = 0": [-220, -46, 0, 0, 0, 56, 66, 68, 70, 72, 82, 96, 105, 120, 153, 157, 171, 172, 177, 178, 182, 203, 209, 209, 210, 218, 219, 225, 256, 260, 260, 261, 271, 271, 285, 298, 304, 314, 316, 318, 323, 329, 340, 341, 352, 352, 358, 364, 379, 391, 393, 398, 400, 411, 413, 422, 433, 441, 449, 457, 465, 484, 505, 522, 533, 537, 548, 551, 593, 620, 633, 637, 711, 822, 836, 865, 910, 925], "ζ = 1/4*": [-214, -26, 45, 46, 48, 62, 63, 65, 79, 80, 87, 89, 112, 123, 135, 149, 164, 171, 178, 191, 194, 199, 202, 205, 208, 218, 221, 230, 232, 240, 260, 266, 270, 287, 288, 294, 299, 306, 312, 322, 326, 327, 338, 339, 350, 357, 367, 370, 373, 383, 395, 399, 403, 409, 412, 426, 429, 443, 447, 458, 465, 483, 501, 522, 531, 539, 544, 554, 583, 624, 626, 646, 732, 826, 830, 838, 917, 925], "ζ = 1/2": [-210, 13, 20, 41, 47, 55, 63, 64, 70, 71, 77, 112, 123, 134, 141, 149, 167, 171, 177, 185, 190, 192, 201, 203, 213, 214, 222, 231, 239, 245, 245, 262, 269, 276, 279, 280, 287, 288, 310, 320, 340, 340, 347, 351, 357, 361, 363, 377, 384, 386, 388, 400, 401, 409, 409, 419, 432, 438, 444, 461, 464, 484, 496, 522, 535, 537, 540, 558, 589, 620, 625, 646, 750, 797, 827, 848, 919, 921]}, "(0, ζ, 0)": {"ζ = 0": [-131, 0, 0, 0, 25, 54, 56, 66, 70, 74, 76, 96, 104, 148, 154, 157, 167, 176, 177, 182, 182, 197, 203, 209, 216, 218, 218, 234, 257, 259, 260, 260, 271, 271, 295, 298, 303, 312, 316, 323, 326, 333, 339, 340, 350, 352, 364, 369, 374, 379, 392, 398, 400, 411, 422, 433, 437, 446, 447, 457, 468, 469, 484, 527, 533, 542, 548, 593, 595, 620, 633, 637, 784, 795, 822, 838, 910, 925], "ζ = 1/4*": [15, 19, 27, 45, 55, 55, 76, 76, 84, 89, 98, 121, 139, 151, 156, 157, 168, 175, 176, 187, 190, 191, 205, 213, 214, 221, 225, 229, 244, 244, 258, 266, 276, 278, 284, 293, 300, 306, 311, 323, 328, 334, 337, 338, 356, 358, 362, 367, 378, 386, 393, 397, 397, 411, 419, 427, 437, 440, 453, 454, 460, 486, 500, 520, 528, 542, 553, 586, 604, 617, 631, 632, 793, 801, 820, 833, 911, 925], "ζ = 1/2": [32, 32, 42, 42, 70, 70, 73, 73, 101, 101, 148, 148, 162, 162, 168, 168, 170, 170, 190, 190, 195, 195, 209, 209, 222, 222, 235, 235, 237, 237, 256, 256, 271, 271, 284, 284, 296, 296, 311, 311, 328, 328, 340, 340, 360, 360, 362, 362, 377, 377, 400, 400, 412, 412, 423, 423, 429, 429, 446, 446, 491, 491, 520, 520, 527, 527, 567, 567, 618, 618, 624, 624, 809, 809, 819, 819, 919, 919]}, "(0, 0, ζ)": {"ζ = 0": [-220, -46, 0, 0, 0, 29, 56, 66, 70, 72, 82, 94, 96, 105, 149, 157, 171, 174, 176, 177, 182, 203, 209, 209, 214, 218, 219, 233, 259, 260, 260, 261, 271, 271, 274, 298, 312, 316, 318, 323, 323, 333, 340, 341, 352, 358, 360, 364, 379, 380, 393, 398, 400, 411, 420, 422, 433, 442, 449, 457, 463, 484, 512, 522, 533, 537, 548, 568, 593, 620, 633, 637, 657, 822, 836, 893, 910, 925], "ζ = 1/4*": [-218, -34, 24, 35, 44, 54, 64, 65, 66, 71, 80, 95, 100, 115, 126, 159, 164, 165, 173, 174, 187, 193, 203, 213, 216, 224, 227, 233, 243, 247, 267, 267, 274, 277, 288, 299, 304, 311, 315, 324, 329, 341, 342, 343, 352, 359, 360, 365, 373, 386, 389, 401, 403, 411, 419, 424, 430, 446, 450, 455, 466, 481, 510, 522, 531, 536, 548, 566, 595, 617, 634, 637, 658, 816, 845, 893, 910, 924], "ζ = 1/2": [-216, -18, 28, 31, 53, 63, 65, 75, 75, 77, 80, 89, 110, 132, 142, 142, 142, 155, 167, 170, 177, 191, 201, 214, 218, 220, 226, 237, 247, 258, 260, 260, 279, 286, 296, 296, 305, 306, 314, 329, 330, 337, 346, 349, 351, 362, 364, 365, 370, 383, 389, 401, 410, 412, 417, 424, 432, 448, 452, 453, 469, 476, 507, 522, 530, 535, 549, 564, 597, 614, 634, 638, 660, 812, 851, 894, 909, 922]}}, "density_of_states": {"bin_width_cm-1": 50, "percent_of_modes": [4, 7, 6, 10, 10, 9, 10, 10, 9, 4, 6, 3, 4, 0, 0, 1, 3, 0, 3], "percent_imaginary": 1.4}, "mean_frequency_cm-1": null, "zero_point_energy_meV_per_atom": null, "vibrational_entropy_J_per_K_mol_atoms": null, "isochoric_heat_capacity_J_per_K_mol_atoms": null}, "ground_state": {"method": "r²SCAN", "program": "our DFT code", "energy_above_hull_meV_per_atom": 13, "magnetic_order": "none"}, "notes_on_the_results": {"notes": ["There are imaginary modes at 5 of the 8 wavevectors that were calculated. The lowest calculated mode is 220i cm⁻¹ at Γ. It has 57% of its kinetic energy on Nb and 43% on O, and moves the atoms mostly along b. O moves furthest. So the crystal would distort at 0 K, unless zero-point motion prevents it. Heat can make such a structure stable, which harmonic phonons can't show.", "The optical frequencies at Γ are without the shift of the longitudinal modes, which takes none above the highest.", "The sums over the modes don't count as values, since they need every mode to be real. With every imaginary mode, which is 1.4% of all, taken as a real one of the same size, the sums over the zone give a mean frequency of 342 cm⁻¹, a zero-point energy of 63.7 meV per atom, and at 298 K an entropy of 21.9 and a heat capacity of 19.4 J/(K·mol of atoms). The lowest gap in the spectrum runs from 647 to 657 cm⁻¹.", "The remaining notes are on the crystal's structure and ground state.", "Without spin–orbit coupling, a wide gap in r²SCAN of an oxide of Bi is typically within about 10% of the measured edge of absorption."]}, "run_times": {"this_property": ["Our DFT code, r²SCAN single point, 196 runs: from 14 s (26 atoms, 64 k-points) to 75 s (52 atoms, 32 k-points) on 16 vCPUs, summing to 1.9 h.", "Our DFT code, r²SCAN DFPT permittivity and Born charges with their ground state (26 atoms, 48 k-points, further k-points of its own for the field's response): 56 s on 16 vCPUs (AMD EPYC).", "phonopy, phonon spectrum and thermal properties from given force constants (26 atoms): 21 s on 4 vCPUs (Intel Xeon).", "phonopy, phonon density of states from given force constants (26 atoms): 5 s on 4 vCPUs (Intel Xeon).", "phonopy, phonon dispersion from given force constants (26 atoms): 2 s on 4 vCPUs (Intel Xeon).", "Together these used 31 vCPU-hours."]}}